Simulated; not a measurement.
{"formula": "BaGaSnH", "space_group": "P3m1", "property": "Mössbauer parameters", "of": {"nucleus": "119Sn"}, "method": {"name": "r²SCAN", "program": "dft", "known_error": "In our tests its isomer shifts missed 27 measured ones by 0.12 mm/s on average, and its splittings were typically a quarter off, and too large for tin(II)."}, "notes": ["The parameters are for atoms at rest. Velocities are for the γ ray of 23.87 keV. The splitting has the sign of eQVzz, for the excited level's tabulated quadrupole moment Q of −132 mb (Stone, IAEA, INDC(NDS)-0833, 2021).", "The isomer shift is against CaSnO₃ or SnO₂, from the density at the nucleus by a straight line that is fitted to the measured shifts of 27 sites. How well it ranks similar crystals hasn't been tested.", "Spin–orbit coupling is left out, which can move the gradients at and beside Sn. In our tests it moved some heavy elements' by next to nothing, and Bi's in Bi₂Se₃ by over half.", "The remaining notes are on the crystal's structure and ground state.", "With spin–orbit coupling a gap in r²SCAN is usually too narrow, so it needn't be nearer the real one than the gap without."], "structure": {"cell": {"a": 4.561, "c": 5.387}, "sites": [["Ba", "1a", 0, 0, 0], ["Ga", "1b", "1/3", "2/3", 0.4172], ["Sn", "1c", "2/3", "1/3", 0.5419], ["H", "1b", "1/3", "2/3", 0.0985]], "relaxed_in": "r²SCAN", "starting_structure": "a calculated one from the Materials Project"}, "values": {"sites": {"Sn": {"isomer_shift_mm_per_s": 1.86, "quadrupole_splitting_mm_per_s": 1.3, "Vzz_1e21_V_per_m2": -15.7, "asymmetry": 0, "Vzz_axis": "along c"}}}, "ground_state": {"method": "r²SCAN", "program": "dft", "energy_above_hull_meV_per_atom": 0, "magnetic_order": "none"}, "notes_on_the_results": {"notes": ["By Löwdin's projections, Sn's valence shell holds 1.25 s and 2.89 p electrons, of which the p orbital along the axis of Vzz holds 1.15 electrons, and the two across it 0.87 each on average. These counts move charge from anions to cations, so they compare only between sites with like neighbours, and to about 0.03 electron. In our tests such counts followed large changes of a gradient, but not always those of about 10%. In a few test crystals an s electron was worth about +3.6 mm/s of shift, and a p electron −0.4.", "The remaining notes are on the crystal's structure and ground state.", "At its size, the gap in r²SCAN is typically 20 to 40% too narrow, by our tests, and can be under half the real one."]}, "run_times": {"this_property": ["r²SCAN single point with electric field gradients (4 atoms, 448 k-points): 6 s on 4 vCPUs (AMD EPYC).", "r²SCAN single point (4 atoms, 448 k-points): 5 s on 4 vCPUs (AMD EPYC).", "Together these used 44 vCPU-seconds."]}}